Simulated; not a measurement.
{"formula": "Sr3Ge2B6O16", "space_group": "P-1", "property": "quasiparticle band gap", "method": {"name": "G₀W₀ from r²SCAN, without phonons or spin–orbit coupling, but for the values that name the coupling", "program": "dft", "known_error": "In our tests on 11 crystals to which it gave over 7 eV, G₀W₀ from r²SCAN missed the measured band gap by 0.45 eV on average and by up to 0.9, and was too wide in all five oxides and too narrow in three of four fluorides."}, "notes": ["For the gap with spin–orbit coupling, each band edge is moved as the coupling moves it in r²SCAN.", "Excitons absorb light below this gap: by some tens of meV in a covalent semiconductor, by up to several tenths of an eV in an oxide, and by 1 to 4 eV where molecular ions or separate groups, such as NO₂⁻ or VO₄³⁻, hold them.", "The DFT code gives the quasiparticle levels, and our own scripts extrapolate them in plane waves and k-points and interpolate them onto a denser mesh of k-points.", "Coordinates of k are in the reciprocal axes of the conventional cell."], "values": {"band_gap_eV": 8.05, "gap_type": "indirect", "valence_top_at": "zone-boundary point k = (0.5, 0, 0)", "conduction_bottom_at": "Γ", "least_direct_gap_eV": 8.15, "least_direct_gap_at": "Γ", "numerical_error_eV": 0.07, "quasiparticle_weight_at_valence_top": 0.81, "quasiparticle_weight_at_conduction_bottom": 0.86, "gap_between_the_same_states_in_r²SCAN_eV": 5.37, "gap_between_the_same_states_with_bare_exchange_eV": 15.7, "band_gap_with_spin_orbit_eV": 8.05, "least_direct_gap_with_spin_orbit_eV": 8.15}, "structure": {"cell": {"a": 5.005, "b": 7.343, "c": 8.483, "alpha": 76.49, "beta": 77.2, "gamma": 89.74}, "sites": [["Sr", "1a", 0, 0, 0], ["Sr", "2i", 0.0967, 0.593, 0.7575], ["Ge", "2i", 0.2991, 0.1856, 0.553], ["B", "2i", 0.2707, 0.7422, 0.3042], ["B", "2i", 0.46, 0.3117, 0.9606], ["B", "2i", 0.4611, 0.0903, 0.2409], ["O", "2i", 0.0293, 0.3074, 0.6406], ["O", "2i", 0.1869, 0.3216, 0.9883], ["O", "2i", 0.266, 0.1827, 0.3535], ["O", "2i", 0.2935, 0.9639, 0.6885], ["O", "2i", 0.3312, 0.9347, 0.2043], ["O", "2i", 0.3748, 0.6112, 0.1974], ["O", "2i", 0.3871, 0.704, 0.454], ["O", "2i", 0.409, 0.7719, 0.9147]], "relaxed_in": "r²SCAN", "starting_structure": "a measured one from the Crystallography Open Database"}, "ground_state": {"method": "r²SCAN", "program": "dft", "energy_above_hull_meV_per_atom": 0, "band_gap_eV": 5.37, "magnetic_order": "none"}, "notes_on_the_results": {"notes": ["On 24 k-points, with the screening and the empty bands cut off at 100 eV, G₀W₀'s gap is an unconverged 7.67 eV. Extrapolating the mesh, from 12 and 24 points, changes that by −0.01 eV. Extrapolating the basis, by runs with harder PAW files and cutoffs of up to 260 eV on a coarser mesh, and by a remainder that is fitted to higher cutoffs in small cells, changes it by +0.39 eV. The numerical error is about ±0.07 eV, mostly from the basis.", "Leaving out phonons usually makes so wide a gap wider than the real one, but G₀W₀ itself can fall short here, and the two errors then partly cancel: against measured gaps with the phonons' narrowing removed, G₀W₀ from r²SCAN was 0.3 eV too narrow in MgO and 0.9 in LiF.", "Spin–orbit coupling changes r²SCAN's gap by under 0.02 eV."]}, "run_times": {"this_property": ["G₀W₀@r²SCAN quasiparticle energies with their ground state, 3 runs (27 atoms): from 18 s (12 k-points, 756 bands, 100 eV screening cutoff) to 70 s (2 k-points, 2,897 bands, 260 eV screening cutoff) on 16 vCPUs (AMD EPYC), summing to 2.2 min.", "G₀W₀@r²SCAN quasiparticle energies with their ground state, 3 runs (27 atoms, 2 k-points): from 11 s (756 bands, 100 eV screening cutoff) to 37 s (1,507 bands, 165 eV screening cutoff) on 4 vCPUs (AMD EPYC), summing to 69 s.", "r²SCAN single point with band energies, 2 runs (27 atoms, 36 k-points): 7 s (bands at 13 k-points) and 8 s (bands at 2 k-points) on 16 vCPUs (AMD EPYC).", "r²SCAN+SOC single point with band energies (27 atoms, 36 k-points, with a search for the band edges over many further k-points): 30 s on 16 vCPUs (AMD EPYC).", "Together these used 52 vCPU-minutes."]}}